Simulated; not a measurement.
{"formula": "YTaO4", "space_group": "P2/c", "property": "point defect", "of": {"defect": "Zr on Y's site"}, "method": {"name": "r²SCAN supercell at one k-point, searched from several starting structures in PBEsol, corrected for its size, and set against HSE06's band edges", "program": "VASP 6.6.1, with our DFT code for the band edges and the permittivity, and pydefect 0.10.1 for the correction", "known_error": "Twenty donors' levels were 0.15 eV from measured ones on average, but the seven deeper than 0.1 eV were 0.4 off and the worst 1.4; formation energies were 0.5 eV off for Schottky and Frenkel pairs, nearly all in halides, and a like calculation of neutral oxygen vacancies was 0.8 eV off."}, "notes": ["Charges from +1 to −1 were calculated, in a supercell of 72 atoms whose images lie 9.5 Å apart. There, at one mean-value k-point, away from Γ, VASP relaxed nine defect structures with PBEsol, and then, with r²SCAN, the best at each charge that the defect held. A relaxation stops, often at its first step in the second functional, once it is predicted to gain under 4 meV more in the first or 8 meV in the second, and that gain is counted. One that runs out of steps may have up to 50 meV left. The size correction (after Kumagai and Oba) uses a static permittivity of 13 to 21 by axis.", "Where Zr has a partly filled d or f shell, its levels are less sure, since r²SCAN misplaces such a shell.", "Only the nearest neighbours are listed, so longer bonds may be left out. In such a compound of Ta, HSE06's gap may be too wide as well as too narrow, and the levels' depths err with it. The edges' error also passes into the formation energies of charged states, and of those with a shallow or localised carrier.", "The remaining notes are on the crystal's structure and ground state.", "In a wide-gap oxide of Ti, V, Nb, Ta, Mo or W, the gap in r²SCAN is typically 0 to 15% below the measured edge of absorption, by our tests."], "caution": "Some of these results are doubtful; see the notes after them.", "values": {"host_band_gap_eV": 5.67, "stable_charges": [1, 0, -1], "transition_levels": [{"charges": "+1/0", "above_valence_band_eV": 4.77, "below_conduction_band_eV": 0.9, "kind": "electron localised at the defect"}, {"charges": "0/-1", "above_valence_band_eV": null, "below_conduction_band_eV": null}], "formation_energy_with_fermi_level_at_valence_band_top_eV": {"+1": -3.93, "0": 0.84, "-1": 6.41}, "formation_energy_with_fermi_level_in_mid_gap_eV": -1.09, "growth_for_these_energies": {"favours_the_defect": "most", "chemical_potentials_from_elements_at_0_K_eV": {"Zr": -2.62, "Y": -4.09}, "in_equilibrium_with": ["solid Ta₄O₅ (structure by analogy)", "solid ZrO₂ from the Materials Project", "solid YTa₇O₁₉ from the Materials Project"]}, "unpaired_electrons": {"+1": 0, "0": 1, "-1": 0}, "capture_of_a_carrier": {"charge_before": 0, "captures": "hole", "zero_phonon_line_eV": 4.77, "relaxation_energy_eV": 0.82, "mean_phonon_energy_meV": 80, "huang_rhys_factor": 10.2, "classical_barrier_to_nonradiative_capture_eV": 4.78, "emission_peak_if_radiative_eV": 3.95, "emission_width_at_300_K_eV": 0.63}}, "structure": {"cell": {"a": 5.115, "b": 5.459, "c": 5.305, "beta": 96.46}, "sites": [["Y", "2e", 0, 0.234, 0.25], ["Ta", "2f", 0.5, 0.6947, 0.25], ["O", "4g", 0.2512, 0.0841, 0.5994], ["O", "4g", 0.2683, 0.4367, 0.9925]], "relaxed_in": "r²SCAN", "starting_structure": "a measured one from the Crystallography Open Database"}, "ground_state": {"method": "r²SCAN", "program": "our DFT code", "energy_above_hull_meV_per_atom": 0, "magnetic_order": "none"}, "notes_on_the_results": {"notes": ["Aligned by the mean electrostatic potential, HSE06's valence-band top lies 0.73 eV below r²SCAN's, and its conduction-band bottom 0.38 eV above r²SCAN's, whose gap is 4.56 eV with the supercell's settings. These values leave out spin–orbit coupling, which narrows the ground state's gap by 0.03 eV. Unless it is said below, a deep level stays put while those edges move, so its depth changes by that edge's shift.", "At the level (+1/0) the electron is localised on a single Ta (one with 6 O neighbours). Its energy is taken from the orbital that it fills, in the distorted cell with that orbital empty, since r²SCAN would spread it out, and moves with the conduction-band bottom from r²SCAN to HSE06. The level (0/−1) isn't settled, since if the localised electron comes out too deep, it comes out too near the conduction band. The crossing (+1/−1) doesn't depend on that, and lies 5.17 eV above the valence-band top.", "At a charge of +1, it has 8 O at 2.14 to 2.46 Å, where Y had 8 O at 2.29 to 2.52 Å. At a charge of −1, it has 7 O at 2.09 to 2.38 Å, where Y had 8 O at 2.29 to 2.52 Å (of which 1 O is now 2.86 Å away), and lies 0.3 Å off the site. At a charge of 0 the defect has the localised electron. 70% of its orbital is on one Ta. The Ta's 6 bonds to O, of 1.86 to 2.23 Å, lengthen by 0.06 Å.", "At a charge of 0 the defect can capture a hole from the valence-band top, which frees 4.77 eV. The atoms then move, by 1.5 amu^½ Å in mass-weighted distance, and give 0.82 eV to phonons, so the emission peaks at 3.95 eV. Of that relaxation, 0.28 eV is the correction for the cell's size, mostly for the ions' polarisation beyond it. The motion and its forces are only those within the cell. By the forces that set off that motion, the phonons' mean energy is 80 meV, and so the Huang–Rhys factor is 10. That makes the band 0.60 eV wide at half its height in the cold, and 0.63 eV at 300 K. The two states' parabolas cross 4.8 eV up, which is the classical barrier to capture without light. Any error in HSE06's gap passes into these energies. Stiff modes rule the phonons' mean energy, so the Huang–Rhys factor is a lower bound. The hole is taken from its band's edge, though by this method it first traps itself in this crystal, by 0.50 eV, which would lower the zero-phonon line by as much. In our tests in GaN, this method's emission peaks were 0.15 to 0.9 eV too low.", "By this method an electron also traps itself in the perfect crystal, by 0.49 eV, so no more than the rest of its depth binds it to the defect.", "These numbers aren't settled, and are only for information. Counted from the valence-band top, the runs put the level (0/−1) at 5.56 eV.", "O₂ is taken as no richer than at 1000 K and 1 bar, and all else is at 0 K. With the Fermi level less than 3.93 eV above the valence-band top its energy is below zero, so it would form until it had pushed the Fermi level back."]}, "run_times": {"this_property": ["Our DFT code, r²SCAN single point (12 atoms, 72 k-points): 7 s on 4 vCPUs (AMD EPYC).", "Our DFT code, HSE06 single point with band energies (12 atoms, 40 k-points, bands at 4 k-points): 84 s on 16 vCPUs (Intel Xeon).", "Our DFT code, r²SCAN single point with band energies (12 atoms, 126 k-points, bands at 4 k-points): 8 s on 4 vCPUs (AMD EPYC).", "Our DFT code, r²SCAN DFPT Γ-point phonons, permittivity and Born charges with their ground state (12 atoms, 72 k-points, further k-points of its own for the field's response): 16 s on 16 vCPUs (AMD EPYC).", "pydefect, finite-size charge corrections, 16 runs: 2 to 4 s each on 4 vCPUs, summing to 43 s.", "Its runs, timed or not, include those on the perfect crystal, and any on an element, but not those behind its hull of competing phases."]}}